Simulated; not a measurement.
{"formula": "TbGa3", "space_group": "Pm-3m", "property": "relaxed structure and formation energy", "method": {"name": "r²SCAN", "program": "our DFT code", "known_error": "On compounds of trivalent lanthanides with 4f in the core in our tests, it missed measured volumes by 1.5% and five formation enthalpies by 0.1 eV per atom on average. Its competing phases and elements may have used one too. Put on one zero, their energies agreed within 0.13 meV per atom in nine of ten, but about one magnetic run in fifty ended in another state."}, "notes": ["A learned potential took the relaxation's first steps, and DFT finished it. No distortion of lower symmetry was looked for, except any that an order of spins or orbitals brings, so the crystal may be unstable against one.", "The hull is built from a list of measured and predicted phases of these elements, in the same method. Most of those were relaxed by a learned potential and then loosely by DFT, which in a few left the potential's cell as it was.", "The states at the Fermi level are averaged over about 0.1 eV.", "A real form can lie above another if it is made at high pressure or temperature. DFT can also misrank two forms, as r²SCAN puts rutile above anatase, and hcp Co above bcc.", "Tb is calculated as trivalent, with its 4f electrons held in the core, so their moment and levels are left out. Its PAW file is pslibrary's, regenerated with an added f projector that was set by agreement with VASP.", "Holding 4f in the core leaves false steps in formation energy from one lanthanide to the next. The energy above the hull mostly cancels these steps. A frozen 4f shell overstates the lanthanides' contraction."], "caution": "Some of these results are doubtful; see the notes after them.", "values": {"formation_energy_eV_per_atom": -0.558, "energy_above_hull_meV_per_atom": 44, "band_gap_eV": 0.0, "states_at_fermi_level_per_eV_per_atom": 0.42, "unenhanced_sommerfeld_coefficient_mJ_per_K2_per_mol_of_atoms": 0.99, "density_g_per_cm3": 7.99, "volume_Å3_per_atom": 19.13, "magnetic_order_without_4f_moments": "none", "dimensions_of_bonding": 3, "is_polar": false, "nearest_neighbours_Å": {"Tb–Ga": 3.0}, "neighbours": {"Tb": "12 Ga at 3.00 Å [cuboctahedron]", "Ga": "4 Tb at 3.00 Å and 8 Ga at 3.00 Å [cuboctahedron]"}, "lowest_mixture_of_other_formulas": [{"formula": "TbGa2", "space_group": "P6/mmm", "share_of_atoms": 0.562, "formation_energy_eV_per_atom": -0.785, "structure_is_from": "the Materials Project"}, {"formula": "TbGa6", "space_group": "P4/nbm", "share_of_atoms": 0.438, "formation_energy_eV_per_atom": -0.357, "structure_is_from": "the Materials Project"}], "energy_above_that_mixture_meV_per_atom": 39}, "measured": ["Measured: volume 19.67 Å³/atom (diffraction)."], "structure": {"cell": {"a": 4.246}, "sites": [["Tb", "1a", 0, 0, 0], ["Ga", "3c", 0, 0.5, 0.5]], "relaxed_in": "r²SCAN", "before_relaxation": {"source": "a calculated one from the Materials Project", "space_group": "Pm-3m", "cell": {"a": 4.255}, "sites": [["Tb", "1a", 0, 0, 0], ["Ga", "3c", 0, 0.5, 0.5]]}}, "notes_on_the_results": {"notes": ["The formation energy is relative to hcp Tb (taken without spin, though weak 5d moments would lower that metal by about 20 meV per atom in r²SCAN with 4f frozen) and α-Ga.", "The crystal lies 44 meV per atom above another structure of this formula, one from the Materials Project in space group P6_3/mmc. That structure has a formation energy of −0.602 eV per atom and 19.2 Å³ per atom, and is listed with 8 atoms in its primitive cell. On its own mesh of k-points, that structure's gap is zero in r²SCAN.", "The relaxed crystal is itself among the listed phases, one from the Materials Project, and the Materials Project or the COD lists a sample in its space group.", "No moments survive from a start with parallel spins."]}, "run_times": {"relaxation_and_ground_state": ["The learned potential PET-OMat, first guess at the structure, which DFT may not use (4 atoms): 9 s on 4 vCPUs (AMD EPYC).", "Our DFT code, r²SCAN single point, 3 runs (4 atoms): from 4 s (500 k-points, light settings) to 7 s (108 k-points, spin-polarised) on 4 vCPUs (AMD EPYC), summing to 16 s.", "Our DFT code, r²SCAN relaxation, 2 runs (4 atoms): 7 s (500 k-points, 5 steps) and 17 s (2,916 k-points, 4 steps) on 4 vCPUs (AMD EPYC).", "Our DFT code, r²SCAN single point with band energies (4 atoms, 9×9×9 k-mesh, bands at 118 k-points): 7 s on 4 vCPUs (AMD EPYC).", "Together these used 3.7 vCPU-minutes."]}}